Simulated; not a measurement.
{"formula": "CuFe2S3", "space_group": "Pnma", "property": "refractive index and optical absorption", "method": {"name": "r²SCAN by independent particles, moved to HSE06's gap, without excitons, local fields, phonons or spin–orbit coupling", "program": "dft", "known_error": "We have no test on magnets, and in our tests on 54 other crystals with direct gaps over 1.2 eV, it missed the refractive index measured below the gap by 3% on average."}, "notes": ["HSE06 can open a false gap in a magnetic chalcogenide, pnictide or intermetallic compound of V, Cr, Fe, Co or Ni that is really a metal, or make a real gap far too wide: in one of our tests three times the measured one.", "The onsets share the error of HSE06's gap. In our tests on 44 magnetic insulators of 3d metals, HSE06 missed the measured gap, mostly an edge of absorption, by 0.7 eV on average, and was usually too wide.", "Coordinates of k are in the reciprocal axes of the conventional cell.", "The remaining notes are on the crystal's structure and ground state.", "r²SCAN's large moments can open a gap in a chalcogenide or pnictide of Fe, Co or Ni that is really a metal, as FeSe is, though a real gap may also be over twice as wide.", "r²SCAN can choose the wrong magnetic order, or give one to a crystal that really has none."], "caution": "Some of these results are doubtful; see the notes after them.", "structure": {"cell": {"a": 6.224, "b": 11.027, "c": 6.426}, "sites": [["Cu", "4c", 0.1194, 0.25, 0.0812], ["Fe", "8d", 0.1326, 0.0858, 0.5829], ["S", "4c", 0.2548, 0.25, 0.4103], ["S", "8d", 0.2357, 0.5857, 0.4104]], "relaxed_in": "r²SCAN", "starting_structure": "a measured one from the Crystallography Open Database"}, "values": {"refractive_index_at_long_wavelengths": 3.14, "electronic_permittivity": 9.87, "refractive_index_at_589_nm": 4.28, "refractive_index_at_589_nm_by_polarisation": {"along a": 3.95, "along b": 4.33, "along c": 4.54}, "birefringence_at_long_wavelengths": 0.147, "birefringence_at_589_nm": 0.59, "abbe_number": null, "onset_of_direct_absorption_at_1_per_μm_eV": 2.07, "onset_above_band_gap_eV": 0.29, "onset_of_direct_absorption_at_10_per_μm_eV": 2.23, "direct_absorption_at_589_nm_per_μm": 2.2, "efficiency_of_an_ideal_solar_cell_0.5_μm_thick_by_direct_absorption_percent": 18.0}, "ground_state": {"method": "r²SCAN", "program": "dft", "energy_above_hull_meV_per_atom": 0, "magnetic_order": "antiferromagnetic"}, "notes_on_the_results": {"notes": ["Every transition is moved up by 1.15 eV, which makes the least direct gap 1.98 eV, as in HSE06. The band gap in HSE06 is 1.77 eV, and without phonons nothing is absorbed between the two.", "The transition across r²SCAN's least direct gap, at the zone-boundary point k = (0, 0.5, 0.5), is forbidden or nearly so: its Kane energy 2|p|²/m is under 0.01 eV. The first transition at that point whose mean Kane energy is 1 eV or more lies 1.55 eV higher.", "The polarisations' onsets lie close together: their spread, from where one reaches 1 per μm to where all do, is 0.04 eV.", "Up to 9 eV, the mean ε₂, smoothed, has a peak of 18 at 2.7 eV.", "Light of 589 nm lies above the direct gap, so the index there is the real part of a complex one, which we haven't tested and which can change fast with the wavelength. The mean index rises by 1.0125 from 656 to 486 nm, for an Abbe number of 3.3, which doesn't count, since the crystal absorbs at or near those wavelengths.", "Sunlight (AM1.5G) offers 20.3 mA/cm² above the band gap of 1.77 eV, of which a film 500 nm thick on a mirror, with no reflection at its front, absorbs 13.4 by direct transitions. With only the radiative loss of a perfect absorber with that gap, a film's efficiency would be 18.0%. That is as uncertain as the absorption near the edge.", "The shift exceeds the gap that it corrects, so the strength of the absorption near the edge is uncertain. Where that absorption is strong, the index is uncertain too, even at long wavelengths. In a magnet one shift for all transitions is crude, and those within an ion's own shell, which colour many such crystals, are missing."]}, "run_times": {"this_property": ["HSE06 single point with band energies (24 atoms, 18 k-points, bands at 10 k-points, spin-polarised): 2.1 min on 16 vCPUs (AMD EPYC).", "r²SCAN single point with independent-particle optics, 2 runs (24 atoms, 90 k-points, spin-polarised): 72 s (1 k-point for the optics, 73 empty bands) and 33 min (127 empty bands) on 16 vCPUs (AMD EPYC).", "Together these used 9.6 vCPU-hours."]}}